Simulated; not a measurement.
{"formula": "Ca2MgBiSb", "space_group": "Cmc2_1", "property": "effective masses", "method": {"name": "r²SCAN+rVV10 without spin–orbit coupling or phonons, as the bare bands' conductivity masses, averaged over each edge's carriers at 300 K", "program": "The DFT code and BoltzTraP2 26.3.1", "known_error": "Without spin–orbit coupling, masses in compounds of Tl, Pb, Bi, Po or At can be far off, and in our tests on two lead chalcogenides were about four times the measured ones or more."}, "notes": ["A carrier's mass is the harmonic mean over directions.", "The distance to the next band is the least at one k-point, among the states within 0.1 eV of the edge.", "Spin–orbit coupling on its heavy atoms can change the masses markedly.", "Coordinates of k are in the reciprocal axes of the conventional cell.", "The remaining notes are on the crystal's structure and ground state.", "The ground state's two gaps alone don't show whether spin–orbit coupling has inverted the bands.", "Without spin–orbit coupling, the gap in r²SCAN+rVV10 of a compound of Pb, Bi or Po can be far wider than the real one, as it is in PbTe and Bi₂Te₃.", "With spin–orbit coupling a gap in r²SCAN+rVV10 is usually too narrow, unless the bands are inverted, so it needn't be nearer the real one than the gap without."], "caution": "Some of these results are doubtful; see the notes after them.", "values": {"electron_mass_mₑ": 0.32, "electron_masses_by_direction_mₑ": {"along a": 0.14, "along c": 0.79, "along b": 0.92}, "electron_density_of_states_mass_mₑ": 0.46, "effective_density_of_conduction_states_at_300_K_per_cm3": 7.7e+18, "conduction_bottom_at": "zone-boundary point k = (0, 1, 0)", "distance_to_the_next_conduction_band_eV": 1.2, "hole_mass_mₑ": 0.27, "hole_masses_by_direction_mₑ": {"along c": 0.12, "along b": 0.52, "along a": 0.75}, "hole_density_of_states_mass_mₑ": 0.35, "effective_density_of_valence_states_at_300_K_per_cm3": 5.2e+18, "valence_top_at": "Γ", "distance_to_the_next_valence_band_eV": 0.18}, "structure": {"cell": {"a": 4.685, "b": 17.576, "c": 7.301}, "sites": [["Ca", "4a", 0, 0.0218, 0], ["Ca", "4a", 0, 0.1953, 0.3023], ["Mg", "4a", 0, 0.4012, 0.1681], ["Bi", "4a", 0, 0.1784, 0.777], ["Sb", "4a", 0, 0.4356, 0.7814]], "relaxed_in": "r²SCAN+rVV10", "starting_structure": "a calculated one from the Open Quantum Materials Database"}, "ground_state": {"method": "r²SCAN+rVV10", "program": "dft", "energy_above_hull_meV_per_atom": 0, "magnetic_order": "none"}, "notes_on_the_results": {"notes": ["Spin–orbit coupling may invert these bands, which would make these masses false."]}, "run_times": {"this_property": ["r²SCAN+rVV10 single point with band energies, 6 runs (10 atoms, 120 k-points): from 19 s (bands at 40 k-points) to 26 s (bands at 320 k-points) on 16 vCPUs (AMD EPYC), summing to 2.3 min.", "BoltzTraP2, band interpolation and Boltzmann transport (10 atoms, 4 bands, 541 irreducible k-points): 9 s on 4 vCPUs (Intel Xeon).", "Together these used 37 vCPU-minutes."]}}